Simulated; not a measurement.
{"series": "Ti in place of Ga at the dislocations of GaAs", "what_changes": "the dislocation", "about": "These values are gathered from the members' own records, and the series may have further members that aren't given here. A pair of members is compared in the methods that have both. The methods disagree on it if two put it in opposite orders, each by more than any stated margin, and it's otherwise too close to tell if one is within that margin. Signs are counted likewise. A percentage is null where the mean size is within the margin. Agreement between methods doesn't show that they're right.", "quantities": [{"quantity": "the binding energy at the best place found, with the Fermi level at mid-gap unless a note says otherwise, in eV (positive for attraction)", "methods_and_checks": ["Plane-wave PAW DFT, on periodic arrays of dislocations 1 to 4 nm apart. r²SCAN relaxed the structures, and the other methods are single points. This kind of calculation missed its small check against measurements. In Si, r²SCAN binds neutral O 44% and neutral B 90% more strongly than measured, and neutral Au 53% more weakly, though measurements average over sites. A weaker check of sites, mostly against images of nitride alloys, passed with 9 of 10: in eight cases in GaN, AlN and diamond (four from one experiment) r²SCAN puts the solute on the observed side of the core, as its size alone would, and in GaN it picks the dislocation that gathers more Al, but not the one that gathers more Mg. Binding energies in other hosts, and the charge levels, are unchecked."], "members": [{"member": "30° Shockley partial (As core)", "note": "Its charge is −2 at the core and 0 in the perfect crystal. Its record lists doubts."}, {"member": "30° Shockley partial (Ga core)", "r²SCAN": 0.41, "HSE06": 0.41, "dielectric-dependent r²SCAN hybrid": 0.42}, {"member": "90° Shockley partial (As core; double period)", "note": "Its charge is −2 at the core and 0 in the perfect crystal. Its record lists doubts."}, {"member": "90° Shockley partial (Ga core; double period)", "r²SCAN": 0.48, "HSE06": 0.48, "dielectric-dependent r²SCAN hybrid": 0.49}, {"member": "Frank partial of vacancy type (As core)", "note": "Its Fermi level is 58% of the way up the gap. Its record lists doubts.", "r²SCAN": 1.27, "HSE06": 1.25, "dielectric-dependent r²SCAN hybrid": 1.28}, {"member": "Frank partial of vacancy type (Ga core)", "note": "Its record lists doubts.", "r²SCAN": 0.42, "HSE06": 0.42, "dielectric-dependent r²SCAN hybrid": 0.44}, {"member": "Lomer edge dislocation (As core)", "note": "Its charge is −1 at the core and 0 in the perfect crystal. Its Fermi level is 47% of the way up the gap. In r²SCAN the clean cell would itself take up charge at that Fermi level, so the neutral line isn't the true reference there. Its record lists other doubts."}, {"member": "Lomer edge dislocation (Ga core)", "note": "Its Fermi level is 47% of the way up the gap. In r²SCAN the clean cell would itself take up charge at that Fermi level, so the neutral line isn't the true reference there. Its record lists other doubts.", "r²SCAN": 0.51, "HSE06": 0.53, "dielectric-dependent r²SCAN hybrid": 0.53}, {"member": "perfect screw dislocation (glide set)", "r²SCAN": 0.65, "HSE06": 0.65, "dielectric-dependent r²SCAN hybrid": 0.65}, {"member": "perfect 60° dislocation (As core)", "r²SCAN": 0.87, "HSE06": 0.86, "dielectric-dependent r²SCAN hybrid": 0.86}, {"member": "perfect 60° dislocation (Ga core)", "r²SCAN": 0.52, "HSE06": 0.53, "dielectric-dependent r²SCAN hybrid": 0.53}]}]}